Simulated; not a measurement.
{"formula": "ScAl7N8", "space_group": "Cm", "property": "point defect", "of": {"defect": "interstitial Al"}, "method": {"name": "r²SCAN supercell at one k-point, searched from several starting structures in PBEsol, corrected for its size, and set against HSE06's band edges, with the energies of the states that are stable or nearly so from a larger supercell of 128 atoms", "program": "VASP 6.6.1, with our DFT code for the band edges and the permittivity, and pydefect 0.10.1 for the correction", "known_error": "This sort of defect wasn't checked systematically, but donors' levels deeper than 0.1 eV were 0.4 eV from measured ones on average, and anion vacancies' 0.6 eV; formation energies were 0.5 eV off for Schottky and Frenkel pairs, nearly all in halides, and a like calculation of neutral oxygen vacancies was 0.8 eV off; those tests had no larger supercell."}, "notes": ["Charges from +3 to −3 were calculated, in a supercell of 64 atoms whose images lie 9.8 Å apart. There, at one mean-value k-point, away from Γ, VASP relaxed 79 defect structures with PBEsol, and then, with r²SCAN, the best at each charge that the defect held. A relaxation stops, often at its first step in the second functional, once it is predicted to gain under 4 meV more in the first or 8 meV in the second, and that gain is counted. One that runs out of steps may have up to 50 meV left. The size correction (after Kumagai and Oba) uses a static permittivity of 8.4 to 10.0 by axis.", "The remaining notes are on the crystal's structure and ground state.", "The gap in r²SCAN is typically 20 to 30% too narrow, by our tests."], "caution": "Some of these results are doubtful; see the notes after them.", "structure": {"cell": {"a": 10.037, "b": 6.321, "c": 7.426, "beta": 132.42}, "sites": [["Sc", "2a", 0, 0, 0], ["Al", "2a", 0.0914, 0, 0.6677], ["Al", "2a", 0.5068, 0, 0.0055], ["Al", "2a", 0.5827, 0, 0.6645], ["Al", "4b", 0.2544, 0.253, 0.5017], ["Al", "4b", 0.3413, 0.2476, 0.1728], ["N", "2a", 0.2063, 0, 1.0004], ["N", "2a", 0.2828, 0, 0.6683], ["N", "2a", 0.7004, 0, 0.0034], ["N", "2a", 0.762, 0, 0.6476], ["N", "4b", 0.0329, 0.2643, 0.1804], ["N", "4b", 0.4455, 0.2523, 0.5033]], "relaxed_in": "r²SCAN", "starting_structure": "an ordered model of a disordered alloy, made by putting other elements into a structure from the Materials Project or the Crystallography Open Database and relaxing it with the learned potential PET-OMat"}, "values": {"host_band_gap_eV": 5.35, "stable_charges": null, "transition_levels": [{"charges": "+3/+1", "above_valence_band_eV": 3.74, "below_conduction_band_eV": 1.6}, {"charges": "+1/0", "above_valence_band_eV": 4.34, "below_conduction_band_eV": 1.01}, {"charges": "0/-1", "above_valence_band_eV": null, "below_conduction_band_eV": null}, {"charges": "-1/-2", "above_valence_band_eV": null, "below_conduction_band_eV": null}], "formation_energy_with_fermi_level_at_valence_band_top_eV": {"+3": -4.01, "+2": 0.0, "+1": 3.47, "0": 7.81, "-1": null, "-2": 17.9, "-3": 23.73}, "formation_energy_with_fermi_level_in_mid_gap_eV": 4.01, "growth_for_these_energies": {"favours_the_defect": "most", "chemical_potentials_from_elements_at_0_K_eV": {"Al": -0.21}, "in_equilibrium_with": ["the phases into which the crystal would decompose, in its place", "solid AlN from the Materials Project", "solid ScAl₃ from the Materials Project"]}, "opposite_growth": {"chemical_potentials_from_elements_at_0_K_eV": {"Al": -2.23}, "in_equilibrium_with": ["the phases into which the crystal would decompose, in its place", "N₂ gas at 1000 K and 1 bar", "solid ScN from the Materials Project"], "adds_to_formation_energy_eV": 2.03}, "unpaired_electrons": {"+3": 0, "+1": 0, "0": 1, "-1": 0, "-2": 1}, "capture_of_a_carrier": {"charge_before": 1, "captures": "hole", "zero_phonon_line_eV": 3.47, "relaxation_energy_eV": 1.28, "mean_phonon_energy_meV": 62, "huang_rhys_factor": 20.6, "classical_barrier_to_nonradiative_capture_eV": 0.94, "emission_peak_if_radiative_eV": 2.19, "emission_width_at_300_K_eV": 0.73}}, "ground_state": {"method": "r²SCAN", "program": "our DFT code", "energy_above_hull_meV_per_atom": 84, "magnetic_order": "none"}, "notes_on_the_results": {"notes": ["Aligned by the mean electrostatic potential, HSE06's valence-band top lies 0.64 eV below r²SCAN's, and its conduction-band bottom 0.03 eV above r²SCAN's, whose gap is 4.67 eV with the supercell's settings. Unless it is said below, a deep level stays put while those edges move, so its depth changes by that edge's shift.", "With r²SCAN, VASP also relaxed the states that are stable or nearly so in a larger supercell, of 128 atoms whose images lie 11.9 Å apart, and corrected them likewise. That changed their energies by −0.07 eV at +3, +0.15 eV at +2, +0.18 eV at +1, +0.24 eV at 0, +0.34 eV at −1, +0.61 eV at −2 and +0.95 eV at −3. The results include those changes, while the structures, the relaxation that follows a capture and any other state's energy are the first cell's. Counting from the valence-band top, the first cell alone gave (+3/+1) at 3.62 eV; (+1/0) at 4.28 eV; (0/−2) at 4.86 eV. Not all of that is settled. A still larger cell might move (+3/+1) and (0/−2) by up to as much again, either way.", "The level (+3/+1) takes more than one electron at once (negative U), and there the charge +2 lies 0.27 eV higher.", "At a charge of +3, it has 6 N at 1.87 to 2.28 Å. At a charge of +1, it has 3 N at 1.82 to 1.96 Å, and one N atom has moved 1.1 Å off its site. At a charge of 0, with one unpaired electron and 56% of the atoms' spin on one Sc and one Al, it has 3 N at 1.82 to 2.05 Å, and one N atom has moved 1.1 Å off its site. At a charge of −2, with one unpaired electron and 56% of the atoms' spin on one Al and three N, it has 1 N at 1.84 Å, and one Al atom has moved 1.2 Å away from it.", "At a charge of −1 it or the atoms near it can rearrange, but the best such structure that was found misses being stable by 0.34 eV where it comes nearest: it has 3 N at 1.91 to 2.17 Å and 2 Al at 2.25 to 2.32 Å, and one N atom has moved 1.0 Å off its site.", "These energies put the crystal 84 meV per atom above its competing phases of other formulas, so it is taken as level with them, which narrows the chemical potentials' range or fixes them. From its element at 0 K, whatever else that would form, it costs 0.21 eV less.", "At a charge of +1 the defect can capture a hole from the valence-band top, which frees 3.47 eV. The atoms then move, by 3.0 amu^½ Å in mass-weighted distance, and give 1.28 eV to phonons, so the emission peaks at 2.19 eV. Of that relaxation, 0.29 eV is the correction for the cell's size, mostly for the ions' polarisation beyond it. The motion and its forces are only those within the cell. By the forces that set off that motion, the phonons' mean energy is 62 meV, and so the Huang–Rhys factor is 21. That makes the band 0.66 eV wide at half its height in the cold, and 0.73 eV at 300 K. The two states' parabolas cross 0.94 eV up, which is the classical barrier to capture without light. Any error in HSE06's gap passes into these energies. This capture is at the level (+2/+1), 3.47 eV above the valence-band top and 1.88 eV below the conduction-band bottom. That isn't among the levels above, since the state at a charge of +2 misses being stable by 0.27 eV where it comes nearest. In that state, with one unpaired electron and 75% of the atoms' spin on two Al and four N, it has 4 N at 1.84 to 2.14 Å, and one Al atom has moved 0.8 Å away from it. Stiff modes rule the phonons' mean energy, so the Huang–Rhys factor is a lower bound. The hole is taken from its band's edge, though by this method it first traps itself in this crystal, by 0.41 eV, which would lower the zero-phonon line by as much. In our tests in GaN, this method's emission peaks were 0.15 to 0.9 eV too low.", "The closed shell at a charge of −1 came out unstable beside a stable open one, from whose structure it wasn't started. So a lower form or spin of it may have been missed, and its energy and levels aren't settled.", "These numbers aren't settled, and are only for information. The charges that came out stable are +3, +1, 0 and −2. With the Fermi level at the valence-band top, the formation energy came out at 13.19 eV at a charge of −1. Counted from the valence-band top, the runs put the level (0/−2) at 5.04 eV.", "N₂ is taken as no richer than at 1000 K and 1 bar, and all else is at 0 K. With the Fermi level less than 1.34 eV above the valence-band top its energy is below zero, so it would form until it had pushed the Fermi level back. No growth is in equilibrium with so unstable a crystal. Its own atoms' chemical potentials are on average 0.08 eV higher than those that are used, and one element's may be several times that, which would shift the formation energies, but not the levels.", "The size correction reaches 2.9 eV in the first supercell, so the energy at a charge of +3 is less sure. Each charge's spin was chosen in PBEsol, at a k-point that splits degenerate levels, so a higher one may be the true one. Only its likeliest places were calculated, so a lower one may have been missed. At a charge of −3 the larger supercell changed the energy by far more than is usual, so the two cells may have relaxed to different structures, and the energies and levels there are less sure. Only the nearest neighbours are listed, so longer bonds may be left out. HSE06 often makes so wide a gap too narrow, by a few tenths of an eV or, in the widest, by over 2 eV, so levels may lie further from one edge or both than is given, and one just inside the true gap may be missed. The edges' error also passes into the formation energies of charged states, and of those with a shallow or localised carrier."]}, "run_times": {"this_property": ["Our DFT code, r²SCAN single point (16 atoms, 63 k-points): 8 s on 4 vCPUs (AMD EPYC).", "Our DFT code, HSE06 single point with band energies (16 atoms, 32 k-points, bands at 3 k-points): 47 s on 16 vCPUs (AMD EPYC).", "Our DFT code, r²SCAN single point with band energies (16 atoms, 108 k-points, bands at 4 k-points): 12 s on 4 vCPUs (AMD EPYC).", "Our DFT code, r²SCAN DFPT Γ-point phonons, permittivity and Born charges with their ground state (16 atoms, 63 k-points, 63-point k-mesh for the density and further k-points of its own for the field's response): 95 s on 16 vCPUs (Intel Xeon).", "pydefect, finite-size charge corrections, 91 runs: 1 to 3 s each on 4 vCPUs, summing to 3.2 min.", "Its runs, timed or not, include those on the perfect crystal, and any on an element, but not those behind its hull of competing phases."]}}